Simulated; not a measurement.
{"formula": "Ti2AlN", "space_group": "P6_3/mmc", "property": "sound speeds, the Debye temperature, and rough estimates of the thermal conductivity", "method": {"name": "Christoffel's equation for sound, starting from the crystal as relaxed in revTPSS", "program": "VASP 6.6.1", "run_in": "revTPSS", "by_quantity": ["Debye temperature, longitudinal speed of sound, transverse speed of sound: revTPSS, from the elastic constants"], "in_general": "The elastic constants, from strained cells in the ground state's own method, give the speeds and the Debye temperature. Cahill's model gives the conductivity of a glass, and Slack's formula a rough one for the crystal, with no scattering calculated and the anharmonicity guessed from Poisson's ratio. In our test on 51 measured crystals, with r²SCAN's elastic constants, Slack's was typically off by a factor of 2.6, either way. The ground state's own program gives the stresses. Our own scripts fit the elastic constants to them, and apply the published formulas."}, "values": {"longitudinal_sound_speed_of_a_polycrystal_in_km/s": 8.75, "shear_sound_speed_of_a_polycrystal_in_km/s": 5.38, "Debye_mean_of_the_sound_speeds_in_km/s": 5.93, "highest_sound_speed_in_any_direction_in_km/s": 8.88, "lowest_sound_speed_in_any_direction_in_km/s": 5.03, "acoustic_impedance_of_a_polycrystal_in_MRayl": 38.2, "Debye_temperature_from_the_elastic_constants_in_K": 751, "least_lattice_thermal_conductivity_at_300_K_by_Cahill's_model_in_W/(m_K)": 1.43, "lattice_thermal_conductivity_at_300_K_by_Slack's_formula_in_W/(m_K)": null}, "structure": {"cell": {"a": 2.973, "c": 13.595}, "sites": [["Ti", "4f", "1/3", "2/3", 0.5857], ["Al", "2c", "1/3", "2/3", 0.25], ["N", "2a", 0, 0, 0]], "relaxed_in": "revTPSS", "starting_structure": "a calculated one from the Materials Project"}, "notes_on_the_results": {"notes": ["Sound, from the elastic constants by VASP's revTPSS: in a polycrystal 8.75 km/s lengthwise and 5.38 in shear, from a bulk modulus of 166 GPa, a shear modulus of 126 GPa and a density of 4.36 g/cm³. Its acoustic impedance is 38.2 MRayl.", "The three waves' speeds in km/s are 8.70, 5.59 and 5.43 along a; 8.34, 5.59 and 5.59 along c. Over all directions they range from 5.03 to 8.88.", "Debye temperature: 751 K, from a mean speed of 5.93 km/s, which is over the single crystal's directions and weights the slowest waves most.", "Cahill's model gives 1.43 W/(m K) at 300 K for the conductivity that its lattice would have as a glass, which is roughly the least that it could have.", "In revTPSS it is a metal, whose electrons carry and scatter heat, so Slack's estimate is left out."]}, "run_times": {"this_calculation": ["The learned potential PET-OMat, finite-difference Hessian to precondition DFT's relaxation, 4 runs (8 atoms): 10 to 11 s each on 4 vCPUs (AMD EPYC), summing to 41 s.", "VASP, revTPSS relaxation in a fixed cell for the elastic constants, 2 runs (8 atoms, 2,645 k-points, 3 steps): 7.9 to 8.5 min each on 16 vCPUs (AMD EPYC).", "VASP, revTPSS relaxation in a fixed cell for the elastic constants, 2 runs (8 atoms, 2,645 k-points): 19 min (3 steps) and 21 min (4 steps) on 32 vCPUs.", "Together these used 26 vCPU-hours."]}}